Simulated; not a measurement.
{"formula": "Li2NiPdCd2In2", "space_group": "P-4m2", "property": "plasma frequency and Fermi velocity", "method": {"name": "r²SCAN", "program": "The DFT code and BoltzTraP2 26.3.1", "known_error": "In our tests on 28 metals, its plasma frequencies missed the measured ones by 13% in the median and were mostly too high, most of all in the magnets Fe and FeSn, at 1.7 and 2.6 times the measured."}, "notes": ["BoltzTraP2 interpolated the bands from 990 irreducible k-points. The sums over the Fermi surface are at 300 K, without spin–orbit coupling. The plasma frequency is Drude's, unscreened. All electrons are taken to have one mean free path λ, which isn't calculated. Correlations that make electrons heavier are left out."], "structure": {"cell": {"a": 4.517, "c": 6.476}, "sites": [["Li", "1a", 0, 0, 0], ["Li", "1c", 0.5, 0.5, 0.5], ["Ni", "1b", 0.5, 0.5, 0], ["Pd", "1d", 0, 0, 0.5], ["Cd", "2g", 0, 0.5, 0.2396], ["In", "2g", 0, 0.5, 0.7599]], "relaxed_in": "r²SCAN", "starting_structure": "a calculated one from the Open Quantum Materials Database"}, "values": {"plasma_frequency_eV": 7.07, "rms_fermi_velocity_1e5_m_per_s": 10.0, "resistivity_times_mean_free_path_1e-16_ohm_m2": 10.1, "lowest_plasma_frequency_eV": 6.64, "highest_plasma_frequency_eV": 7.27, "resistivity_times_mean_free_path_along_best_axis_1e-16_ohm_m2": 9.53, "resistivity_times_mean_free_path_along_worst_axis_1e-16_ohm_m2": 11.4}, "ground_state": {"method": "r²SCAN", "program": "dft", "energy_above_hull_meV_per_atom": 14, "magnetic_order": "none"}, "notes_on_the_results": {"notes": ["The plasma frequency is 7.27 eV in the ab plane and 6.64 along c, with a root mean square of 7.07. On their own k-mesh, these sums have 0.32 states per eV and atom at the Fermi level.", "The resistivity times λ is 9.53 × 10⁻¹⁶ Ω m² in the ab plane and 11.4 along c, with a harmonic mean of 10.1."]}, "run_times": {"this_property": ["r²SCAN single point with band energies, 2 runs (8 atoms, 360 k-points): 24 s (bands at 63 k-points) and 37 s (bands at 160 k-points) on 4 vCPUs (Intel Xeon).", "r²SCAN single point with band energies, 5 runs (8 atoms, 360 k-points): from 10 s (bands at 366 k-points) to 25 s (bands at 990 k-points) on 16 vCPUs (Intel Xeon), summing to 96 s.", "BoltzTraP2, band interpolation and Boltzmann transport, 4 runs (8 atoms, 6 bands): from 9 s (63 irreducible k-points) to 21 s (990 irreducible k-points) on 4 vCPUs (AMD EPYC), summing to 52 s.", "Together these used 33 vCPU-minutes."]}}